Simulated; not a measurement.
{"formula": "AuCrGeS3", "space_group": "Cmcm", "property": "electric field gradients and quadrupole couplings", "method": {"name": "r²SCAN", "program": "dft", "known_error": "These runs use the DFT code's usual PAW data, as the ground state did."}, "notes": ["The gradients are for atoms at rest. Vzz is the tensor's principal value of largest size. A coupling is the size of eQVzz/h, for the isotope's tabulated quadrupole moment Q (Stone, IAEA, INDC(NDS)-0833, 2021). A site's number counts its element's sites in the structure's order.", "Spin–orbit coupling is left out, which can move the gradients at and beside Au. In our tests it moved some heavy elements' by next to nothing, and Bi's in Bi₂Se₃ by over half.", "The gradients are those of the magnetic state, whose order, uneven filling of the orbitals or slight distortion can give a site a gradient or an asymmetry that the structure's symmetry forbids. Where it makes a site's atoms differ, the largest is given. An NQR line leaves out the hyperfine field of that order, which would split it.", "The remaining notes are on the crystal's structure and ground state.", "r²SCAN can choose the wrong magnetic order, or give one to a crystal that really has none."], "caution": "Some of these results are doubtful; see the notes after them.", "structure": {"cell": {"a": 3.553, "b": 13.511, "c": 9.584}, "sites": [["Au", "4c", 0, 0.3308, 0.25], ["Cr", "4a", 0, 0, 0], ["Ge", "4c", 0, 0.6734, 0.25], ["S", "4c", 0, 0.0469, 0.25], ["S", "8f", 0, 0.3793, 0.0161]], "relaxed_in": "r²SCAN", "starting_structure": "a calculated one from the Open Quantum Materials Database"}, "values": {"sites": {"Au": {"Vzz_1e21_V_per_m2": -41.1, "asymmetry": 0.03, "Vzz_axis": "along c", "isotope": "197Au", "quadrupole_coupling_size_MHz": 544, "highest_NQR_line_MHz": 272}, "Cr": {"Vzz_1e21_V_per_m2": 5.09, "asymmetry": 0.24, "isotope": "53Cr", "quadrupole_coupling_size_MHz": 18.5, "highest_NQR_line_MHz": 9.32}, "Ge": {"Vzz_1e21_V_per_m2": -7.89, "asymmetry": 0.96, "isotope": "73Ge", "quadrupole_coupling_size_MHz": 37.4, "highest_NQR_line_MHz": 5.74}, "S1": {"Vzz_1e21_V_per_m2": -1.91, "asymmetry": 0.31, "isotope": "33S", "quadrupole_coupling_size_MHz": 3.21, "highest_NQR_line_MHz": 1.63}, "S2": {"Vzz_1e21_V_per_m2": 6.58, "asymmetry": 0.18, "isotope": "33S", "quadrupole_coupling_size_MHz": 11.0, "highest_NQR_line_MHz": 5.55}}}, "ground_state": {"method": "r²SCAN", "program": "dft", "energy_above_hull_meV_per_atom": 96, "magnetic_order": "antiferromagnetic"}, "notes_on_the_results": {"notes": ["By Löwdin's projections in the DFT code, Au's d orbitals hold 9.62 electrons, and dxy + dx²−y² − (dxz + dyz)/2 − dz² is +0.15, with z along the axis of Vzz. These counts move charge from anions to cations, so they compare only between sites with like neighbours, and to about 0.03 electron. A positive imbalance makes Vzz more positive, but uneven p orbitals, which aren't counted, often outweigh it.", "The gradient at Au is less sure than the known error says. Those of linear gold(I) were 11 to 38% too small, and those of square-planar gold(III) up to 1.9 mm/s off, most of all where the measured one is near zero.", "Where the asymmetry is near 1, Vzz's sign and axis say little.", "The remaining notes are on the crystal's structure and ground state.", "In rougher runs, whose k-points may differ, another magnetic order lies only 1.7 meV per Cr above the one that is given, and has a gap in r²SCAN that is about 0.5 eV wider.", "Calculated moments can open a gap as narrow as this crystal's in one that is really a metal, as r²SCAN's do in TaSe₂, though a real gap may also be wider."]}, "run_times": {"this_property": ["r²SCAN single point with electric field gradients (24 atoms, 96 k-points, spin-polarised): 8.2 min on 4 vCPUs (Intel Xeon).", "r²SCAN single point (24 atoms, 96 k-points, spin-polarised): 65 s on 16 vCPUs (AMD EPYC).", "Together these used 50 vCPU-minutes."]}}